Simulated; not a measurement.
{"formula": "Cu2ZrTeSeS", "space_group": "C2/m", "property": "band gap under pressure", "method": {"name": "r²SCAN, from cells of slightly less and more volume with the shape and atoms relaxed, at 0 K", "program": "dft", "known_error": "In our tests of r²SCAN on nine mostly stiff crystals without moments, the gap's dE/d ln V was on average 1.0 eV from the measured one and its dE/dP 7 meV per GPa, though a soft crystal's error per GPa can be many times that."}, "notes": ["The slopes leave out spin–orbit coupling, which can change them.", "The remaining notes are on the crystal's structure and ground state.", "r²SCAN puts Cu's and Ag's filled d levels too high, so such a compound's gap is typically 0.6 to 1.1 eV too narrow, and can close."], "values": {"gap_slope_with_pressure_meV_per_GPa": -63.9, "gap_slope_with_log_volume_eV": 2.47, "least_direct_gap_slope_with_log_volume_eV": 1.57, "hydrostatic_bulk_modulus_GPa": 38.7}, "structure": {"cell": {"a": 19.474, "b": 3.951, "c": 7.251, "beta": 99.82}, "sites": [["Cu", "4i", 0.0435, 0, 0.1631], ["Cu", "4i", 0.289, 0, 0.5767], ["Zr", "4i", 0.3622, 0, 0.9545], ["Te", "4i", 0.2511, 0, 0.2196], ["Se", "4i", 0.4162, 0, 0.6553], ["S", "4i", 0.0787, 0, 0.869]], "relaxed_in": "r²SCAN", "starting_structure": "a calculated one from the Open Quantum Materials Database"}, "ground_state": {"method": "r²SCAN", "program": "dft", "energy_above_hull_meV_per_atom": 33, "band_gap_eV": 0.33, "band_gap_with_spin_orbit_eV": 0.29, "magnetic_order": "none"}, "notes_on_the_results": {"notes": ["With 1% less and more volume (steps of 0.01 in ln V), and the shape and atoms relaxed, the pressure changes by +0.40 and −0.38 GPa, which is a bulk modulus of 38.7 GPa. Each 1% of volume changes a by 0.28%, b by 0.16% and c by 0.64%, and the angles too.", "The r²SCAN gap changes by −25 meV when squeezed and by +25 meV when stretched, so dE/d ln V is 2.47 eV and dE/dP is −63.9 meV per GPa.", "The least direct gap changes by −15 meV when squeezed and by +16 meV when stretched, so its dE/d ln V is 1.57 eV and its dE/dP is −40.6 meV per GPa."]}, "run_times": {"this_property": ["r²SCAN relaxation in a fixed cell, 7 runs (12 atoms, 150 k-points): from 12 s (1 step) to 36 s (6 steps) on 16 vCPUs (AMD EPYC), summing to 2.4 min.", "r²SCAN single point with band energies, 3 runs (12 atoms, 96 k-points, bands at 46 k-points): 9 to 12 s each on 16 vCPUs (AMD EPYC), summing to 32 s.", "Together these used 47 vCPU-minutes."]}}